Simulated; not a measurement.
{"formula": "YSc2InO", "space_group": "P4/mmm", "property": "relaxed structure and formation energy", "method": {"name": "r²SCAN", "program": "dft", "known_error": "On compounds other than oxides and halides in our tests, it missed measured formation enthalpies by 0.06 eV per atom and volumes by 1.6% on average. Its competing phases and elements may have used any of our builds. Put on one zero, their energies agreed within 0.13 meV per atom in nine of ten, but about one magnetic run in fifty ended in another state."}, "notes": ["A learned potential took the relaxation's first steps, and DFT finished it. No distortion of lower symmetry was looked for, except any that an order of spins or orbitals brings, so the crystal may be unstable against one.", "The hull is built from a list of measured and predicted phases of these elements, in the same method. Most of those were relaxed by a learned potential and then loosely by DFT, which in a few left the potential's cell as it was.", "In our tests the cohesive energies of 22 transition metals missed by 0.4 eV per atom on average, and a compound carries its elements' errors in proportion.", "The states at the Fermi level are averaged over about 0.1 eV.", "Our list of phases has no other structure of this formula, so none was compared."], "values": {"formation_energy_eV_per_atom": -1.573, "energy_above_hull_meV_per_atom": 35, "cohesive_energy_eV_per_atom": 5.06, "band_gap_eV": 0.0, "states_at_fermi_level_per_eV_per_atom": 0.72, "unenhanced_sommerfeld_coefficient_mJ_per_K2_per_mol_of_atoms": 1.69, "density_g_per_cm3": 5.43, "volume_Å3_per_atom": 18.95, "magnetic_order": "none", "dimensions_of_bonding": 3, "is_polar": false, "nearest_neighbours_Å": {"Sc–O": 2.24, "Y–O": 2.36, "Y–In": 3.17}, "neighbours": {"Y": "2 O at 2.36 Å (180° apart), 4 In at 3.17 Å and 8 Sc at 3.25 Å", "Sc": "2 O at 2.24 Å (180° apart), 4 Sc at 3.17 Å, 4 Y at 3.25 Å and 4 In at 3.25 Å", "In": "4 Y at 3.17 Å and 8 Sc at 3.25 Å [cuboctahedron]", "O": "4 Sc at 2.24 Å and 2 Y at 2.36 Å [OSc₄Y₂ octahedron]"}, "lowest_mixture_of_other_formulas": [{"formula": "Sc3InO", "space_group": "Pm-3m", "share_of_atoms": 0.478, "formation_energy_eV_per_atom": -1.612, "structure_is_from": "OQMD"}, {"formula": "Y2Sc2In2O", "space_group": "I4/mmm", "share_of_atoms": 0.365, "formation_energy_eV_per_atom": -1.371, "structure_is_by_analogy": true}, {"formula": "Y3ScO6", "space_group": "R-3", "share_of_atoms": 0.087, "formation_energy_eV_per_atom": -3.873, "structure_is_by_analogy": true}, {"formula": "Y", "share_of_atoms": 0.07}], "energy_above_that_mixture_meV_per_atom": 35}, "structure": {"cell": {"a": 4.484, "c": 4.714}, "sites": [["Y", "1a", 0, 0, 0], ["Sc", "2e", 0, 0.5, 0.5], ["In", "1c", 0.5, 0.5, 0], ["O", "1b", 0, 0, 0.5]], "relaxed_in": "r²SCAN", "before_relaxation": {"source": "a calculated one from the Alexandria database", "space_group": "P4/mmm", "cell": {"a": 4.504, "c": 4.75}, "sites": [["Y", "1a", 0, 0, 0], ["Sc", "2e", 0, 0.5, 0.5], ["In", "1c", 0.5, 0.5, 0], ["O", "1b", 0, 0, 0.5]]}}, "notes_on_the_results": {"notes": ["The formation energy is relative to hcp Y (ferromagnetic in r²SCAN, unlike the real metal; the moments lower that metal by about 40 meV per Y atom), hcp Sc (ferromagnetic in r²SCAN, unlike the real metal; the moments lower that metal by about 40 meV per Sc atom), tetragonal In and O₂ molecules.", "No lower state came from starting with parallel or opposed spins. The first, coarse run had moments, which died in the relaxation."]}, "run_times": {"relaxation_and_ground_state": ["The learned potential PET-MAD, first guess at the structure, which DFT may not use (5 atoms): 18 s on 4 vCPUs (Intel Xeon).", "r²SCAN single point, 13 runs: from 6 s (5 atoms, 320 k-points, light settings) to 26 s (10 atoms, 160 k-points, spin-polarised, light settings) on 4 vCPUs (AMD EPYC), summing to 2.7 min.", "r²SCAN relaxation, 2 runs (5 atoms, 360 k-points, spin-polarised, 5 steps): 23 s each on 4 vCPUs (AMD EPYC).", "r²SCAN single point with band energies (5 atoms, 432 k-points, bands at 228 k-points): 11 s on 4 vCPUs (AMD EPYC).", "Together these used 16 vCPU-minutes."]}}